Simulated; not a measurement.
{"material": "amorphous Al₂O₃", "defect": "As in place of O", "method": "These results are calculated by density functional theory, in the hybrid HSE06 unless a key names another functional. The film is modelled by 6 periodic cells, with no surface, which were chosen from 8 for a low energy and a wide gap. First the learned potential PET-MAD-S 1.6 quenched them from the melt at about 60 K/ps, with springs to keep hot anions from pairing. r²SCAN then aged each by keeping whichever of over 100 local disturbances lowered it, and r²SCAN+rVV10 relaxed it to zero stress. Plain r²SCAN then relaxed its atoms once more. Each site is a random O atom of a cell. The film only relaxes about the defect, and isn't melted or annealed with it, so an impurity that was there during growth may be bonded otherwise. Our plane-wave PAW DFT code relaxed each charge at fixed volume and spin, first in r²SCAN (500 eV) from distorted starts and from the neighbouring charges' structures, and then in HSE06 (450 eV) from the best of those, at the k-point (¼, ¼, ¼), with Γ too for the band edges. Spin–orbit coupling and zero-point motion are left out. Charged cells have Kumagai and Oba's correction, and vertical levels that of Gake et al., both in our own code, with the film's dielectric constants from perturbation theory in r²SCAN, at Γ in one to three of its cells.", "known_error": "In our tests, mostly on vacancies, H and main-group guests in oxides and nitrides, a site's thermodynamic level in HSE06 moved by 0.05 eV in VASP at the same structures (root mean square), by 0.2 in a cell four times as large, and by 0.2 with 60% more starts, which moved a mean of six sites by 0.1. Most hardly moved, and a few by 1 eV or more. Those starts moved HSE06's vertical levels by 0.4 eV, and formation energies in both HSE06 and r²SCAN by 0.2, apart from two sites in Si₃N₄. Where we compared them, HSE06's gaps of such cells lay from about 1.5 eV under measured ones (SiO₂ and AlN) to about 1 over (Nb₂O₅), so whether a level near an edge is in a real film's gap isn't settled.", "check_against_measurements": "In HSE06, eleven vertical levels in amorphous oxides were 0.9 eV from measured absorption, photoemission and detrapping energies (root mean square), which misses our bar of 0.6, though an absorption also has the attraction that these leave out. The error in a change was 1.2 eV, against 2.1 for predicting none. HSE06's thermodynamic levels in two silicate glasses failed against redox potentials in melts: under 80% of pairs were in order, and changes were worse than predicting none. A melt compensates each charge and these cells don't, and the errors follow the defect's charge, by about 1 eV for each unit.", "definitions": "A level is the Fermi level at which two relaxed charges are equal in energy, whatever barrier lies between them. A vertical level keeps the atoms of its first charge, and has no attraction between electron and hole. Each method's edges are its own highest filled and lowest empty levels of the same cell with nothing added. They can be tail states, and they and the film's own traps can lie on the miscoordinated atoms that a fast quench leaves. U is the level at which a charge gains an electron less that at which it loses one. It is given only at sites where every carrier is on or beside the defect, so its mean needn't be the difference of the mean levels. A carrier counts as spread if under about half of it lies in a sphere of 15 atoms' volume. So small a cell can't hold a shallow, hydrogen-like state. A state with no unpaired electron is spin-restricted. Each method has its own state of each charge, which is the lowest that it found, except that one with a spread carrier has to be 0.7 eV lower to count, and one with a carrier trapped elsewhere 0.5 eV. Charges that weren't tried can be lower, as the film itself can trap further carriers. A bond is any contact within 0.45 Å of the covalent radii's sum that no third atom bridges at over 80°. Formation energies have the Fermi level at the method's own valence edge, and exchange atoms with black As and O₂ molecules. They leave out what the glass itself gained, where undoing the defect shows a gain. An atom's spin or share is that in its Voronoi cell.", "charges_tried": ["+1", "0", "−1"], "site": "4 of 6", "place_angstrom": [2.95, 3.34, 10.73], "bonds_of_the_O_that_was_there_in_r2scan": "Al at 1.72, Al at 1.74 Å", "the_host_cells_atoms_by_number_of_bonds_in_r2scan": {"Al": {"4": 21, "5": 19, "6": 4}, "O": {"2": 3, "3": 55, "4": 8}}, "structure_before_relaxing_made_from_the_r2scan_host": {"lattice_angstrom": [[10.424, -0.027, -0.093], [-0.027, 10.313, 0.183], [-0.093, 0.183, 10.787]], "positions_angstrom": {"Al1": [9.85, 7.89, 7.23], "Al2": [8.38, 10.27, 3.46], "Al3": [8.18, 6.14, 5.24], "Al4": [0.93, 5.05, 7.98], "Al5": [5.69, 5.9, 3.45], "Al6": [1.79, 2.8, 6.66], "Al7": [2.08, 7.62, 9.2], "Al8": [0.08, 8.21, 1.06], "Al9": [9.79, 3.28, 1.02], "Al10": [8.71, 2.98, 4.95], "Al11": [10.12, 2.55, 9.22], "Al12": [8.47, 6.77, 2.45], "Al13": [10.08, 0.54, 0.66], "Al14": [3.24, 4.98, 10.33], "Al15": [7.33, 9.26, 1.21], "Al16": [2.07, 2.69, 1.3], "Al17": [3.7, 8.1, 3.71], "Al18": [0.57, 10.31, 8.27], "Al19": [4.55, 8.71, 7.82], "Al20": [1.11, 3.77, 4.0], "Al21": [7.0, 4.53, 1.14], "Al22": [7.27, 2.22, 7.83], "Al23": [0.56, 6.94, 4.16], "Al24": [3.09, 0.66, 7.78], "Al25": [1.94, 8.87, 6.0], "Al26": [5.42, 0.74, 9.89], "Al27": [2.8, 9.81, 0.2], "Al28": [8.32, 0.25, 6.35], "Al29": [4.83, 7.76, 10.85], "Al30": [5.78, 5.76, 9.36], "Al31": [1.36, 9.85, 2.83], "Al32": [8.49, 5.01, 8.98], "Al33": [4.83, 2.98, 2.82], "Al34": [5.96, 4.3, 5.68], "Al35": [7.58, 2.14, 2.01], "Al36": [8.29, 9.9, 9.42], "Al37": [4.92, 10.07, 2.38], "Al38": [0.58, 5.84, 0.12], "Al39": [6.44, 8.54, 5.09], "Al40": [7.16, 7.53, 7.83], "Al41": [3.32, 6.19, 6.44], "Al42": [2.79, 5.4, 2.52], "Al43": [4.75, 3.17, 8.2], "Al44": [2.83, 1.24, 3.98], "O45": [5.56, 4.17, 3.92], "O46": [1.97, 10.01, 4.57], "O47": [4.52, 1.31, 3.33], "O48": [7.72, 4.46, 5.35], "O49": [6.88, 5.97, 2.14], "O50": [10.33, 3.52, 5.09], "O51": [4.58, 10.24, 8.76], "O52": [5.96, 8.41, 6.79], "O53": [3.22, 9.2, 2.4], "O54": [8.24, 1.85, 3.64], "O55": [3.39, 2.39, 7.51], "O56": [9.81, 0.73, 9.14], "O57": [4.82, 5.53, 5.99], "O58": [9.09, 9.28, 0.43], "O59": [5.7, 8.5, 1.32], "O60": [8.51, 8.28, 8.72], "O61": [3.24, 8.37, 10.4], "O62": [0.69, 3.5, 2.28], "O63": [7.19, 5.14, 10.3], "O64": [3.4, 7.29, 7.88], "O65": [0.7, 7.7, 10.39], "O66": [8.33, 1.98, 6.3], "O67": [3.35, 9.64, 6.79], "O68": [8.52, 3.22, 8.68], "O69": [0.81, 8.07, 2.81], "O70": [9.85, 5.92, 7.98], "O71": [3.28, 3.71, 2.51], "O72": [7.43, 0.41, 7.87], "O73": [9.67, 6.57, 1.18], "O74": [8.33, 7.39, 6.39], "O75": [7.07, 5.76, 8.03], "O76": [0.75, 3.31, 8.11], "O77": [4.43, 4.73, 8.86], "O78": [4.77, 5.8, 0.14], "O79": [2.07, 4.93, 6.65], "O80": [6.86, 10.19, 10.44], "O81": [9.73, 9.74, 6.96], "O82": [2.08, 0.24, 9.22], "O83": [9.32, 6.28, 3.92], "O84": [8.41, 3.87, 1.92], "O85": [2.13, 5.55, 0.95], "O86": [8.74, 1.76, 0.73], "O87": [8.11, 8.49, 2.66], "O88": [1.13, 9.77, 0.95], "O89": [5.97, 3.09, 6.9], "O90": [7.7, 9.79, 5.05], "O91": [1.84, 5.76, 9.33], "O92": [1.09, 8.53, 7.98], "O93": [2.3, 2.68, 4.87], "O94": [6.9, 0.36, 2.12], "O95": [0.58, 2.12, 0.19], "O96": [2.08, 1.26, 2.37], "O97": [9.89, 4.59, 10.34], "O98": [0.5, 7.74, 5.73], "O99": [5.18, 9.02, 3.98], "O100": [2.96, 7.53, 5.2], "O101": [1.43, 1.04, 6.93], "O102": [5.89, 2.27, 9.2], "O103": [5.72, 7.63, 9.23], "O104": [1.58, 5.5, 3.81], "O105": [10.02, 0.15, 2.51], "O106": [4.37, 0.39, 0.47], "O107": [6.69, 6.85, 4.54], "O108": [6.06, 3.04, 1.57], "O109": [4.11, 6.49, 2.99], "As110": [2.95, 3.34, 10.73]}}, "gap_in_hse06_ev": 5.44, "gap_in_r2scan_ev": 4.34, "levels": [{"charges": "+1/0", "above_valence_edge_in_hse06_ev": 2.36, "below_conduction_edge_in_hse06_ev": 3.08, "above_valence_edge_in_r2scan_ev": 1.41}, {"charges": "0/−1", "above_valence_edge_in_hse06_ev": 3.77, "below_conduction_edge_in_hse06_ev": 1.67, "above_valence_edge_in_r2scan_ev": 2.98}], "vertical_levels": [{"from_charge": "+1", "to_charge": "0", "above_valence_edge_in_hse06_ev": 5.01, "below_conduction_edge_in_hse06_ev": 0.43}, {"from_charge": "0", "to_charge": "+1", "above_valence_edge_in_hse06_ev": 1.03, "below_conduction_edge_in_hse06_ev": 4.4}, {"from_charge": "0", "to_charge": "−1", "above_valence_edge_in_hse06_ev": 4.87, "below_conduction_edge_in_hse06_ev": 0.56}, {"from_charge": "−1", "to_charge": "0", "above_valence_edge_in_hse06_ev": 2.1, "below_conduction_edge_in_hse06_ev": 3.34}], "u_by_charge_in_hse06_ev": {"0": 1.41}, "states_in_hse06": [{"charge": "+1", "unpaired_electrons": 0, "carriers": "on or beside the defect", "lowest_of_the_charges_tried_at_fermi_levels": "below 2.36 eV", "formation_energy_in_r2scan_ev": 5.15, "correction_included_in_hse06_ev": 0.45, "bonds_of_the_added_As": "O at 2.02, Al at 2.28, Al at 2.53 Å", "new_bonds_between_anions": ["O95–As110 at 2.02 Å"], "other_minima": [{"uncorrected_energy_over_this_in_hse06_ev": 0.4, "unpaired_electrons": 2}], "unpaired_electrons_tried_in_either_method": [0, 2], "starts": {"HSE06": 3, "r²SCAN": 13}, "largest_force_ev_per_angstrom": 0.023, "relaxed_positions_of_atoms_that_moved_over_0.15_angstrom": {"Al7": [2.08, 7.77, 9.2], "Al11": [10.01, 2.49, 9.02], "Al14": [3.13, 5.12, 10.26], "Al16": [2.2, 2.66, 1.76], "Al33": [4.93, 2.95, 2.94], "Al44": [2.85, 1.15, 4.19], "O57": [4.83, 5.51, 6.14], "O82": [2.03, -0.02, 9.13], "O86": [8.89, 1.81, 0.73], "O95": [0.61, 2.25, -0.08], "O96": [2.04, 1.22, 2.64], "As110": [2.49, 2.67, 10.31]}}, {"charge": "0", "unpaired_electrons": 1, "carriers": "on or beside the defect", "lowest_of_the_charges_tried_at_fermi_levels": "above 2.36 eV and below 3.77 eV", "formation_energy_in_r2scan_ev": 6.56, "bonds_of_the_added_As": "Al at 2.34, Al at 2.37, Al at 2.63 Å", "atoms_with_most_spin": [{"atom": "As110", "spin": 0.72}], "unpaired_electrons_tried_in_either_method": [1], "starts": {"HSE06": 1, "r²SCAN": 13}, "largest_force_ev_per_angstrom": 0.032, "relaxed_positions_of_atoms_that_moved_over_0.15_angstrom": {"Al14": [3.26, 5.14, 10.22], "Al16": [1.94, 2.62, 1.49], "O55": [3.49, 2.37, 7.37], "O57": [4.85, 5.58, 5.85], "O77": [4.49, 4.85, 8.69], "O96": [1.98, 1.23, 2.53], "O106": [4.44, 0.24, 0.51], "As110": [3.22, 2.78, 10.39]}}, {"charge": "−1", "unpaired_electrons": 0, "lowest_of_the_charges_tried_at_fermi_levels": "above 3.77 eV", "formation_energy_in_r2scan_ev": 9.54, "correction_included_in_hse06_ev": -0.01, "bonds_of_the_added_As": "Al at 2.29, Al at 2.31, Al at 2.74, Al at 2.75 Å", "unpaired_electrons_tried_in_either_method": [0], "starts": {"HSE06": 1, "r²SCAN": 8}, "largest_force_ev_per_angstrom": 0.033, "relaxed_positions_of_atoms_that_moved_over_0.15_angstrom": {"Al14": [3.29, 5.12, 10.28], "Al16": [1.91, 2.61, 1.45], "Al33": [4.64, 2.92, 2.5], "Al34": [5.86, 4.13, 5.55], "O45": [5.44, 4.05, 3.79], "O57": [4.84, 5.49, 5.79], "O71": [3.04, 3.71, 2.71], "O77": [4.5, 4.86, 8.69], "O96": [1.92, 1.23, 2.54], "O102": [6.05, 2.27, 9.16], "O106": [4.44, 0.14, 0.5], "As110": [3.55, 2.87, 10.74]}}]}